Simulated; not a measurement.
{"series": "RuO(PhEt)* → RuO* + PhEt* (PhEt is ethylbenzene, C8H10), on the clean faces of conductors", "what_changes": "the face", "about": "These values are gathered from the members' own records, and the series may have further members that aren't given here. A pair of members is compared in the methods that have both. The methods disagree on it if two put it in opposite orders, each by more than any stated margin, and it's otherwise too close to tell if one is within that margin. Signs are counted likewise. A percentage is null where the mean size is within the margin. Agreement between methods doesn't show that they're right.", "quantities": [{"quantity": "the reaction's energy, in eV", "methods_and_checks": ["Plane-wave PAW DFT. rev-vdW-DF2 made the structures and vibrations, from starts that learned potentials proposed, and r²SCAN+rVV10, optB88-vdW and RPBE are single points on those structures. optB88-vdW is close kin to rev-vdW-DF2, so their agreement shows little, and RPBE has no dispersion, so it binds large fragments too weakly. A star marks what is adsorbed. Each fragment is alone in its cell on a clean face, where a film that grows is crowded and rough. Energies are electronic, with no zero-point energy unless they say so. Against 9 binding energies of H, O and small molecules on Ru, Rh and Ir, derived from measurements, the mean absolute error was 0.33 eV (29% of the mean size) in rev-vdW-DF2, 0.49 (43%) in r²SCAN+rVV10, 0.33 (29%) in optB88-vdW and 0.29 (25%) in RPBE. In rev-vdW-DF2, all of them were too strong. RPBE's error is mostly that of NH₃ and two alkanes, which it binds too weakly or not at all. In rev-vdW-DF2, 7 differences between them of over 0.2 eV (0.61 on average) were 25% off, and 100% had the right sign. So rev-vdW-DF2 missed our pass mark (0.2 eV and 25%, with differences under 50% off and 85% right in sign). Trends between faces are barely tested. No measured case had a halogen, a precursor or a large ligand, or was on Mo or a compound. In all 26 whole reactions that were checked against tabulated enthalpies (of metal halides, carbonyls and RuO₄), all four methods put the way from the gaseous precursor to the film too far uphill, by a mean 1.6 to 1.9 eV a molecule (47% to 57% of the mean size). Their spread doesn't show this error, and how it's shared among the steps is unknown."], "members": [{"member": "Ru(0001)", "rev-vdW-DF2": -0.44, "r²SCAN+rVV10": -0.4, "optB88-vdW": -0.25, "RPBE": 0.01}, {"member": "Ru(10-11)", "note": "RuO(PhEt)* has a ring that lies on the slab, and holds its Ru by only one carbon, so it's well on the way to splitting.", "rev-vdW-DF2": -0.31, "r²SCAN+rVV10": -0.33, "optB88-vdW": -0.34, "RPBE": -0.37}, {"member": "Ru(10-15)", "rev-vdW-DF2": -0.36, "r²SCAN+rVV10": -0.44, "optB88-vdW": -0.28, "RPBE": -0.41}], "agreement": {"margin": 0.05, "all methods but RPBE": {"on_each_member's_sign": {"agree": 3, "disagree": 0}, "on_each_pair's_order": {"agree": 0, "disagree": 2, "too_close_to_tell": 1}}, "all methods": {"on_each_member's_sign": {"agree": 2, "disagree": 0, "too_close_to_tell": 1}, "on_each_pair's_order": {"agree": 0, "disagree": 3}}, "r²SCAN+rVV10 against rev-vdW-DF2": {"on_each_member's_sign": {"agree": 3, "disagree": 0}, "on_each_pair's_order": {"agree": 1, "disagree": 0, "too_close_to_tell": 2}, "mean_difference": -0.02, "mean_absolute_difference_as_percent_of_the_mean_size": 12.6, "mean_absolute_difference_in_changes_between_members_as_percent_of_their_mean_size": 92.3}, "optB88-vdW against rev-vdW-DF2": {"on_each_member's_sign": {"agree": 3, "disagree": 0}, "on_each_pair's_order": {"agree": 0, "disagree": 1, "too_close_to_tell": 2}, "mean_difference": 0.08, "mean_absolute_difference_as_percent_of_the_mean_size": 27.0, "mean_absolute_difference_in_changes_between_members_as_percent_of_their_mean_size": 169.2}, "RPBE against rev-vdW-DF2": {"on_each_member's_sign": {"agree": 2, "disagree": 0, "too_close_to_tell": 1}, "on_each_pair's_order": {"agree": 0, "disagree": 2, "too_close_to_tell": 1}, "mean_difference": 0.113, "mean_absolute_difference_as_percent_of_the_mean_size": 50.5, "mean_absolute_difference_in_changes_between_members_as_percent_of_their_mean_size": 392.3}}}, {"quantity": "the barrier, as the rise from the reactants to the highest of them, the top and the products, in eV", "methods_and_checks": ["Plane-wave PAW DFT. rev-vdW-DF2 made the structures and vibrations, from starts that learned potentials proposed, and r²SCAN+rVV10, optB88-vdW and RPBE are single points on those structures. optB88-vdW is close kin to rev-vdW-DF2, so their agreement shows little, and RPBE has no dispersion, so it binds large fragments too weakly. A star marks what is adsorbed. Each fragment is alone in its cell on a clean face, where a film that grows is crowded and rough. Energies are electronic, with no zero-point energy unless they say so. Against 15 barriers of small molecules on Ru, Rh, Ir and NiAl, derived from measurements (three are those of functionals that match molecular beams, one of them RPBE), the mean absolute error was 0.41 eV (46% of the mean size) in rev-vdW-DF2, 0.50 (55%) in r²SCAN+rVV10, 0.35 (39%) in optB88-vdW and 0.16 (18%) in RPBE. On average rev-vdW-DF2 put the 7 from the gas 0.56 eV (77%) too low, the 5 splittings on the surface 0.29 eV (31%) too low and the 3 recombinations 0.28 eV (22%) too high. In rev-vdW-DF2, 29 differences between them of over 0.2 eV (0.87 on average) were 58% off, and 86% had the right sign. So rev-vdW-DF2 missed our pass mark (0.2 eV and 25%, with differences under 50% off and 85% right in sign). RPBE met it. Trends between faces are barely tested. No measured case had a halogen, a precursor or a large ligand, or was on Mo or a silicide. In all 26 whole reactions that were checked against tabulated enthalpies (of metal halides, carbonyls and RuO₄), all four methods put the way from the gaseous precursor to the film too far uphill, by a mean 1.6 to 1.9 eV a molecule (47% to 57% of the mean size). Their spread doesn't show this error, and how it's shared among the steps is unknown."], "members": [{"member": "Ru(0001)", "note": "The Ru–C distance is already 2.66 Å in the minimum before this saddle, which is past what counts as a bond. ", "rev-vdW-DF2": 0.66, "r²SCAN+rVV10": 0.71, "optB88-vdW": 0.77, "RPBE": 1.55}, {"member": "Ru(10-11)", "note": "RuO(PhEt)* has a ring that lies on the slab, and holds its Ru by only one carbon, so it's well on the way to splitting.", "rev-vdW-DF2": 0.26, "r²SCAN+rVV10": 0.31, "optB88-vdW": 0.14, "RPBE": 0.1}, {"member": "Ru(10-15)", "rev-vdW-DF2": 0.28, "r²SCAN+rVV10": 0.28, "optB88-vdW": 0.28, "RPBE": 0.31}], "agreement": {"margin": 0.05, "all methods but RPBE": {"on_each_member's_sign": {"agree": 3, "disagree": 0}, "on_each_pair's_order": {"agree": 2, "disagree": 0, "too_close_to_tell": 1}}, "all methods": {"on_each_member's_sign": {"agree": 3, "disagree": 0}, "on_each_pair's_order": {"agree": 2, "disagree": 0, "too_close_to_tell": 1}}, "r²SCAN+rVV10 against rev-vdW-DF2": {"on_each_member's_sign": {"agree": 3, "disagree": 0}, "on_each_pair's_order": {"agree": 2, "disagree": 0, "too_close_to_tell": 1}, "mean_difference": 0.0333, "mean_absolute_difference_as_percent_of_the_mean_size": 8.3, "mean_absolute_difference_in_changes_between_members_as_percent_of_their_mean_size": 12.5}, "optB88-vdW against rev-vdW-DF2": {"on_each_member's_sign": {"agree": 3, "disagree": 0}, "on_each_pair's_order": {"agree": 2, "disagree": 0, "too_close_to_tell": 1}, "mean_difference": -0.00333, "mean_absolute_difference_as_percent_of_the_mean_size": 19.2, "mean_absolute_difference_in_changes_between_members_as_percent_of_their_mean_size": 57.5}, "RPBE against rev-vdW-DF2": {"on_each_member's_sign": {"agree": 3, "disagree": 0}, "on_each_pair's_order": {"agree": 2, "disagree": 0, "too_close_to_tell": 1}, "mean_difference": 0.253, "mean_absolute_difference_as_percent_of_the_mean_size": 90.0, "mean_absolute_difference_in_changes_between_members_as_percent_of_their_mean_size": 262.5}}}]}